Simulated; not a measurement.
{"formula": "Nd2AlGe6", "space_group": "C2/m", "property": "orbital make-up of the electronic states", "method": {"name": "r²SCAN, with Löwdin's projections of the states", "program": "our DFT code", "known_error": "In our tests on 61 crystals, our DFT code and VASP agreed within 0.05 eV on a centre and 1 point on a share nine times in ten, but another choice of orbitals often changes a share by 10 to 60% of itself, and typically moves a centre by 0.1 eV, or by 0.3 for an early metal's d and 0.7 for a metal's p."}, "notes": ["Our DFT code projects the states on free atoms' orbitals, made orthogonal by Löwdin's method, and our own script averages over energy, so counts and shares are approximate.", "A shell's centre is the mean energy of the middle 80% of its filled states, over all its element's atoms, and its marks are the means around their 10% and 90% points. Its count includes its share of the bonds, so a formally empty shell has one too.", "Energies are from the Fermi level, and states are counted down to −17 eV. A shell may have gaps between its marks, so its centre is a mean and needn't be a level. Weight in a distant band can pull a mark far out, and the centre too.", "Densities of states are of both spins, and are converged to about 5%, except beside narrow peaks and in dips. Those at the Fermi level are averaged over about 0.1 eV, so beside a steep edge they take in its tail.", "The rest of the states lies in shells that aren't named, such as most elements' outer s, or in no orbital, as between the atoms. Most metals' empty p shells aren't projected on, so their neighbours' counts and shares take in part of that weight.", "The d shell of Nd is wide enough to take in part of the neighbours' states, so its weight in the filled states and at the Fermi level can be too high.", "The remaining notes are on the crystal's structure and ground state.", "Nd is calculated as trivalent, with its 4f electrons held in the core, so their moment and levels are left out. Its PAW file is pslibrary's, regenerated with an added f projector that was set by agreement with VASP."], "values": {"filled_shells": {"Nd 5d": {"electrons_per_atom": 2.3, "centre_eV": -2.88, "lower_mark_eV": -8.4, "upper_mark_eV": -0.6}, "Al 3p": {"electrons_per_atom": 1.9, "centre_eV": -5.05, "lower_mark_eV": -10.6, "upper_mark_eV": -1.7}, "Ge 4s": {"electrons_per_atom": 1.3, "centre_eV": -8.94, "lower_mark_eV": -11.7, "upper_mark_eV": -4.2}, "Ge 4p": {"electrons_per_atom": 2.7, "centre_eV": -3.51, "lower_mark_eV": -8.4, "upper_mark_eV": -1.2}}, "states_at_the_fermi_level_per_eV_per_atom": 0.24, "mean_states_per_eV_per_atom_in_ranges_from_the_fermi_level": {"−1.5 to 0 eV": 0.26, "−0.3 to 0 eV": 0.29, "0 to 0.3 eV": 0.22, "0 to 1.5 eV": 0.42}, "shares_at_the_fermi_level_percent": {"Ge 4p": 41, "Nd 5d": 38, "Ge 4s": 12, "Al 3p": 3, "the rest": 6}, "states_at_the_fermi_level_per_eV_per_atom_of_its_element": {"Nd 5d": 0.41, "Al 3p": 0.065, "Ge 4s": 0.043, "Ge 4p": 0.15}}, "structure": {"cell": {"a": 8.342, "b": 8.725, "c": 10.712, "beta": 101.71}, "sites": [["Nd", "8j", 0.0873, 0.2474, 0.3365], ["Al", "4i", 0.1988, 0, 0.8044], ["Ge", "4i", 0.0706, 0, 0.1137], ["Ge", "4i", 0.1457, 0, 0.5627], ["Ge", "4i", 0.3631, 0, 0.418], ["Ge", "4i", 0.4898, 0, 0.1143], ["Ge", "8j", 0.2191, 0.288, 0.8859]], "relaxed_in": "r²SCAN", "starting_structure": "a calculated one from the Materials Project"}, "ground_state": {"method": "r²SCAN", "program": "our DFT code", "energy_above_hull_meV_per_atom": 21, "magnetic_order_without_4f_moments": "none"}, "notes_on_the_results": {"notes": ["Within 1.5 eV of the Fermi level the density of states, per eV and atom and averaged over about 0.1 eV, is highest (0.59) at +1.35 eV. Within 1.5 eV of the Fermi level it is lowest (0.18) at −0.80 eV."]}, "run_times": {"this_property": ["Our DFT code, r²SCAN single point with density of states (18 atoms, 144 k-points, 847-point k-mesh for the density of states): 77 s on 16 vCPUs (AMD EPYC)."]}}